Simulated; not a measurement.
{"step": "CH3C(CH)O* + O* → CH3C(C)O* + OH*", "face": "Mo(110)", "about": "Part of a network of reactions for the thermal atomic layer deposition of Mo on itself. The slab was cut from the crystal at rev-vdW-DF2's lattice (a = 3.149 Å), and is 6.7 Å thick, with its lowest 50% of atoms held. In rev-vdW-DF2's tests of this slab with Cl, CO and an adatom, a finer k-mesh than the energies' moved an energy of adsorption by up to 0.03 eV (1.5%), a wider cell (where the site was the same) by 0.02 eV (0.8%), and more held layers by 0.02 eV (0.9%), where the percentages are of those energies' mean size. ", "method": "Plane-wave PAW DFT in our DFT code. rev-vdW-DF2 made the structures and vibrations, from starts that learned potentials proposed, and r²SCAN+rVV10, optB88-vdW and RPBE are single points on those structures. optB88-vdW is close kin to rev-vdW-DF2, so their agreement shows little, and RPBE has no dispersion, so it binds large fragments too weakly. A star marks what is adsorbed. Each fragment is alone in its cell on a clean face, where a film that grows is crowded and rough. Energies are electronic, with no zero-point energy unless they say so. The slab is Mo64, with its lowest 32 atoms held, in a cell of 1.12 nm² by 25 Å, with a dipole correction. Its k-mesh is 2×2 shifted for structures and 3×3 for energies, which are extrapolated from a Gaussian smearing of 0.2 eV. Each energy had a search for lower electronic states. rev-vdW-DF2's also tested for a magnet, and the other methods have spin only where it found one. Wavenumbers are with the slab held still, so by the reduced mass the stretch of a bond to one of its atoms is too low, by up to about half where that atom is much the lighter. Reactants and products are each at their lowest found, and apart, from runs that aren't among those timed here. Atoms count as bonded within 1.22 times the sum of their covalent radii plus 0.1 Å, and hollows of different stacking aren't told apart.", "search": "The learned potential PET-MAD began 18 scans and 40 guesses with the bonds half made, and refined the lowest, which it also tried at 24 other places. Another learned potential climbed from 32 copies of the lowest tops. DFT tried 2 of the lowest paths, and a lower one may exist. Moves between sites and conformers are taken to be faster than the step. One calculator jumped between all these structures, which is the likely cause of any warning on its trajectory's energy.", "known_errors": ["Against 15 barriers of small molecules on Ru, Rh, Ir and NiAl, derived from measurements (three are those of functionals that match molecular beams, one of them RPBE), the mean absolute error was 0.41 eV (46% of the mean size) in rev-vdW-DF2, 0.50 (55%) in r²SCAN+rVV10, 0.35 (39%) in optB88-vdW and 0.16 (18%) in RPBE. On average rev-vdW-DF2 put the 7 from the gas 0.56 eV (77%) too low, the 5 splittings on the surface 0.29 eV (31%) too low and the 3 recombinations 0.28 eV (22%) too high. In rev-vdW-DF2, 29 differences between them of over 0.2 eV (0.87 on average) were 58% off, and 86% had the right sign. So rev-vdW-DF2 missed our pass mark (0.2 eV and 25%, with differences under 50% off and 85% right in sign). RPBE met it. Trends between faces are barely tested. No measured case had a halogen, a precursor or a large ligand, or was on Mo or a silicide.", "A random 162 steps were searched again on PET-MAD alone, about three times as hard and from another seed. In rev-vdW-DF2 its top was over 0.1 eV lower (about 14% of a typical barrier) in 24, and that much higher in 11. Only 10 of the lower ones were converged saddles that lead to the products, and those were at most 0.5 eV lower.", "As a test of the program alone, VASP made r²SCAN+rVV10 single points on the same structures for 1099 steps of smaller fragments without spin. Its barriers differed from our DFT code's by a mean 0.004 eV (0.6% of their mean size), and by at most 0.03."], "outcome": "The top is a saddle that was converged on DFT's forces, with a negative curvature along its mode. DFT relaxations from its two sides gave the structures before and after it. Those could stop at 0.05 eV/Å, so either may be a shelf and no true minimum.", "top_above_the_reactants_eV": {"rev-vdW-DF2": 1.26, "r²SCAN+rVV10": 1.33, "optB88-vdW": 1.32, "RPBE": 1.29, "range": "0.07 eV, 5% of their mean size (0.07 eV without RPBE)"}, "reaction_energy_eV": {"rev-vdW-DF2": 0.79, "r²SCAN+rVV10": 0.8, "optB88-vdW": 0.79, "RPBE": 0.78, "range": "0.02 eV, 3% of their mean size (0.01 eV without RPBE)", "signs": "agree"}, "rates": {"about": "By transition-state theory, at kT/h over the highest in free energy of the top and the two sides, with no tunnelling, diffusion or count of equivalent paths. Where two fragments meet, a constant is per site, and is to be multiplied by both coverages. The adsorbate's atoms vibrate harmonically on a rigid slab, with imaginary modes and those under 50 cm⁻¹ raised to that, which understates the entropy of what is loosely bound.", "°C": [200, 300, 400], "forward": {"rev-vdW-DF2_zero_point_change_to_the_top_eV": -0.11, "rev-vdW-DF2_prefactor_over_the_top_at_300_°C_per_s": "7.8e+12", "log10_rate_constant_per_s": {"rev-vdW-DF2": [0.6, 2.8, 4.3], "r²SCAN+rVV10": [-0.1, 2.2, 3.8], "optB88-vdW": [0.0, 2.3, 3.9], "RPBE": [0.3, 2.5, 4.1], "range": [0.7, 0.6, 0.5], "range_without_RPBE": [0.7, 0.6, 0.5]}}, "backward": {"rev-vdW-DF2_zero_point_change_to_the_top_eV": -0.14, "rev-vdW-DF2_prefactor_over_the_top_at_300_°C_per_s": "4.8e+12", "log10_rate_constant_per_s": {"rev-vdW-DF2": [9.1, 9.8, 10.2], "r²SCAN+rVV10": [8.5, 9.3, 9.8], "optB88-vdW": [8.5, 9.3, 9.8], "RPBE": [8.7, 9.4, 9.9], "range": [0.6, 0.5, 0.4], "range_without_RPBE": [0.6, 0.5, 0.4]}}}, "in_rev-vdW-DF2": {"apart": {"CH3C(CH)O*": "C to 3 Mo; C to 2 Mo; O to 2 Mo", "O*": "O to 3 Mo", "CH3C(C)O*": "C to 3 Mo; C to 2 Mo; O to 2 Mo", "OH*": "O to 3 Mo"}, "along_the_path": {"before": {"eV_against_the_top_on_the_structures_mesh": -1.21, "parting_C1–H2_Å": 1.1, "forming_H2–O9_Å": 2.37, "bonded": "C to 3 Mo (×2); O to 2 Mo; O to 3 Mo"}, "top": {"eV_against_the_top_on_the_structures_mesh": 0.0, "parting_C1–H2_Å": 1.54, "forming_H2–O9_Å": 1.19, "bonded": "C to 3 Mo (×2); H to 1 Mo; O to 2 Mo; O to 3 Mo"}, "after": {"eV_against_the_top_on_the_structures_mesh": -0.32, "parting_C1–H2_Å": 2.64, "forming_H2–O9_Å": 0.98, "bonded": "C to 3 Mo (×2); O to 2 Mo (×2)"}}, "at_the_top": {"bonds_to_the_slab_Å": {"C1–Mo(s)": [2.08, 2.19, 2.27], "H2–Mo(s)": [2.06], "C3–Mo(s)": [2.46, 2.69, 2.7], "O8–Mo(s)": [2.08, 2.23], "O9–Mo(s)": [2.08, 2.12, 2.28]}, "own_bonds_Å": {"C1–C3": 1.41, "C3–C4": 1.5, "C4–H5": 1.1, "C4–H6": 1.1, "C4–H7": 1.1, "C3–O8": 1.41, "H2–O9": 1.19}, "bader_charge_e": -2.19, "bader_charges_e": {"C1": -0.89, "H2": 0.45, "C3": 0.33, "C4": 0.04, "H5": 0.02, "H6": 0.03, "H7": 0.02, "O8": -1.07, "O9": -1.13}, "work_function_eV": {"clean": 4.84, "with_it": 4.54}, "d_band_centre_of_the_bonded_atoms_when_clean_eV": -0.21, "largest_move_of_a_slab_atom_Å": 0.16, "wavenumbers_cm-1": "1370i 107 126 196 243 266 284 313 353 399 469 510 528 560 800 919 973 994 1081 1343 1361 1413 1421 1426 2923 2996 3037", "structure_Å": "C1 0.00 0.00 1.44; H2 -0.48 1.42 1.77; C3 1.08 -0.66 2.06; C4 1.76 -0.31 3.35; H5 2.78 -0.73 3.38; H6 1.19 -0.74 4.19; H7 1.82 0.77 3.47; O8 1.11 -2.04 1.73; O9 -0.87 2.49 1.40; Mo(s) -1.39 0.72 0.06; Mo(s) -0.42 -1.80 0.12; Mo(s) 1.54 0.65 0.03; Mo(s) 2.42 -1.94 0.11; Mo(s) -2.27 3.32 0.05; Mo(s) 0.55 3.24 0.07"}}, "run_times": ["a search for a fragment's poses with the learned potential PET-MAD (72 atoms): 229 s on 16 vCPUs (AMD EPYC).", "a search for a step's saddles with the learned potential PET-MAD (73 atoms): 1,122 s on 16 vCPUs (AMD EPYC).", "rev-vdW-DF2 search for a saddle and its ends in our DFT code, with the learned potential PET-MAD choosing the steps (73 atoms): 1,446 s on 16 vCPUs (AMD EPYC).", "rev-vdW-DF2 relaxation of a slab in our DFT code (64 atoms): 29 s on 16 vCPUs (AMD EPYC).", "rev-vdW-DF2 single point on a slab in our DFT code, with a search for lower electronic states, 3 runs (64 to 73 atoms): 20 to 439 s each on 16 vCPUs (AMD EPYC).", "r²SCAN+rVV10 single point on a slab in our DFT code, with a search for lower electronic states, 2 runs (64 to 73 atoms): 166 to 251 s each on 16 vCPUs (AMD EPYC).", "optB88-vdW single point on a slab in our DFT code, with a search for lower electronic states, 2 runs (64 to 73 atoms): 41 to 83 s each on 16 vCPUs (AMD EPYC).", "RPBE single point on a slab in our DFT code, with a search for lower electronic states, 2 runs (64 to 73 atoms): 45 to 66 s each on 16 vCPUs (AMD EPYC).", "searches for saddles and their ends with a learned potential, and not DFT (73 atoms): 13 s on one shared H100.", "rev-vdW-DF2 force constants of an adsorbate by finite differences in our DFT code, 2 runs (73 atoms): 521 to 671 s each on 16 vCPUs (AMD EPYC)."]}